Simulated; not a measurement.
{"formula": "SrCu4BiP2", "space_group": "P4/mmm", "property": "optical response and colour of a metal", "method": {"name": "r²SCAN", "program": "dft", "known_error": "In our tests on 21 metals, its reflectance near 633 nm missed the measured one by 4 percentage points in the median, but by 19 to 28 in copper, TiN and AuAl₂, and in an earlier test by 38 in VN."}, "notes": ["The spectrum is that of independent particles, without local fields or spin–orbit coupling. The free electrons' damping isn't calculated, but taken as 0.1 eV. The transitions between bands are smeared by 0.1 eV, and their lifetimes, which would smooth peaks and dips, are left out.", "A reflectance is a flat surface's at normal incidence, and the colour is that of its mirror reflection in daylight. They and ε are means over polarisations. The film is free-standing and has that mean ε, and the sunlight is AM1.5G. The sphere is far smaller than the wavelength, and a value for a range is a mean over photon energy. The dip is the lowest clear local minimum from 390 to 750 nm, and its place is only rough.", "r²SCAN puts the filled d bands of Cu too high, so any transitions from them begin too low, in a true metal by some tenths of an eV.", "The lowest plasmon is taken as the first energy at which ε₁ rises through zero with an ε₂ under 2, or under 5 if that zero is sharp. The strongest peak of energy loss can lie far higher. Over 8 eV ε₁ often grazes zero, so the plasmon can be many eV wide, and another zero could have counted. Its energy hasn't been tested against measurement."], "structure": {"cell": {"a": 3.949, "c": 9.474}, "sites": [["Sr", "1a", 0, 0, 0], ["Cu", "4i", 0, 0.5, 0.2897], ["Bi", "1b", 0, 0, 0.5], ["P", "2h", 0.5, 0.5, 0.1718]], "relaxed_in": "r²SCAN", "starting_structure": "a calculated one from the Alexandria database"}, "values": {"unscreened_plasma_energy_of_free_electrons_eV": 4.46, "least_unscreened_plasma_energy_over_polarisations_eV": 3.86, "polarisation_of_plasmon_and_onset": "across c", "lowest_plasmon_eV": 14.8, "interband_onset_eV": null, "reflectance_percent": {"450 nm": 38, "550 nm": 39, "633 nm": 41, "650 nm": 40}, "permittivity_at_633_nm": {"ε1": 1.6, "ε2": 11}, "dip_in_reflectance": {"wavelength_nm": 510, "reflectance_percent": 33}, "interband_ε2": {"0.5 eV": 44, "0.75 eV": 41, "1 eV": 20, "1.25 eV": 14, "1.5 eV": 9.0, "2 eV": 11, "3 eV": 9.5, "5 eV": 7.4}, "colour_CIELAB": {"L*": 69, "a*": 5, "b*": 3, "C*": 6}, "sunlight_absorbed_by_an_opaque_piece_percent": 48, "daylight_through_a_10_nm_film_percent": 45, "width_of_hyperbolic_range_eV": 0.0, "absorption_of_a_small_sphere_in_water_um2_per_um3": {"400 to 700 nm": 17, "700 to 1350 nm": 12}, "mean_interband_ε2_from_800_to_2500_nm": 25}, "ground_state": {"method": "r²SCAN", "program": "dft", "energy_above_hull_meV_per_atom": 83, "magnetic_order": "none"}, "notes_on_the_results": {"notes": ["The free electrons' plasma energy is 4.46 eV (4.7 across c and 3.9 along c). The plasmon is given for light polarised across c, where the crystal conducts best. That polarisation's ε₁ first rises through zero at 1.56 eV, but with an ε₂ of 5.6 that is too damped to count as a plasmon. The lowest zero that is sharp, or has little loss, is the plasmon at 14.80 eV.", "Up to 8 eV, the mean ε₂ of the transitions between bands has local peaks of 47 at 0.6 eV, 11 at 2.0 eV and 12 at 3.6 eV. For light polarised across c, the ε₂ of the transitions between bands is already over 1 at 0.3 eV, the lowest energy that is looked at, so no onset is given. A clear window, in which it stays under 1 just above the plasmon, is looked for only where the plasmon lies under 5 eV.", "At 633 nm, by axis, ε is 5.5 + 8.3i across c and −6.4 + 16i along c. Depending on the polarisation, it reflects 33% across c and 59% along c, a contrast of 27 points by the unrounded values.", "Between 0.5 and 5 eV, a small sphere of it in water absorbs with its most prominent peak at 1.46 eV, where its cross-section for each volume is 19 μm² per μm³ and ε is −2.2 + 5.8i for the polarisation that absorbs most. By 5 eV that cross-section has risen further, to 74. The sphere's plasmon needs ε₁ near −3.5 and a small ε₂.", "From 2.69 eV to 4.22 eV, ε₁ is negative for one polarisation and positive for another, and that is the widest of several such stretches. But to count as hyperbolic it has to be larger in size than ε₂ in both, and no such range is 0.05 eV wide. Within that stretch it comes nearest at 3.16 eV, where ε is 7.9 + 9.5i across c and −3.5 + 9.6i along c."]}, "run_times": {"this_property": ["r²SCAN single point with independent-particle optics (8 atoms, 384 k-points, 192-point k-mesh for the optics, 106 bands, k·p interpolation between the k-points): 38 s on 4 vCPUs (AMD EPYC)."]}}